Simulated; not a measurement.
{"subject": "A step of wet etching: the Si–H bond of Si(OSiH₃)(SiH₃)(OH)–H, attacked in water by water, with 3 further water molecules", "context": "The cluster is a free molecule that stands for one site of silicon with oxygen, with no lattice to hold it. The etchant is met in rinses and every aqueous bath. Clusters and etchants are crossed systematically, so this needn't be a workable etch, and one step's rate isn't a film's etch rate.", "cluster_smiles": "O[Si:1]([SiH3])(O[SiH3])[H:2]", "etchant_smiles": "[OH2:3]", "numbered_atoms": "1 is the centre, 2 leaves it, and 3 or an atom like it attacks. Protons on N, O, S and halogens are free to move, so the names are of the starting forms.", "total_charge": 0, "method": {"search": "A learned potential (OrbMol-v2), with a correction for the solvent that we fitted to DFT, searched at random for the complexes, intermediates and saddles, with protons passing directly or by way of the other molecules. It kept only paths on which the named etchant breaks the named bond, though a water may bind the centre too, and which leave the cluster's other bonds whole. So an attack by another of the molecules, on another bond or on a capping group may be faster. Most of that search ran on a quicker network that we taught to copy the potential, which then refined the lowest. All structures are closed shells, so no path by way of radicals, or of the solid's own electrons and holes, was searched.", "structures_and_vibrations": "B3LYP-D4 in PySCF, in a C-PCM continuum of water with SMD's radii (but at least 2 Å for metals), then converged the lowest candidates, followed each saddle downhill to both its ends by relaxations in short steps, and gave the vibrations, by differences of its forces. Its basis is def2-SVP on H to F, and def2-TZVP on heavier atoms without the main groups' f functions, with diffuse functions on N, chalcogens and halogens. Every structure, vibration and energy here is from DFT or beyond. ", "energies": "Final energies are single points by PySCF, in the def2-TZVPD basis with density fitting, in SMD's continuum of water at 25 °C, with SMD18's radii for Br and I and at least 2 Å for each metal. Elements past Kr have def2's scalar-relativistic core potentials, and there is no other relativity, no spin–orbit coupling and no counterpoise correction. The second continuum is C-PCM, with 1.2 times the van der Waals radii (1.32 Å for H, and at least 2.4 Å for metals) and no surface tensions. The values in a vacuum are on the same structures. There most ions with two or more negative charges don't bind their last electrons, which only the basis holds in. CCSD(T) is a composite estimate of its basis limit in a vacuum, with ωB97M-V's solvation energy added: Hartree–Fock in quadruple zeta, MP2's correlation extrapolated from triple and quadruple zeta (both by PySCF), and Psi4's DLPNO-CCSD(T) less its local MP2 in triple zeta, with its normal cut-offs, but for a tight one on pairs and looser ones on triples. The bases are jun-cc-pV(n+d)Z for H, B to F and Al to Cl, cc-pwCVnZ for the d block, and aug-cc-pwCVnZ less its highest diffuse shell for the heavier p block, with core potentials from Cu on. The d block's outer cores and the heavier p block's d shells are correlated, and other cores are frozen. On 14 small reactions of ours, the local approximation was 0.014 eV (0.6% of their mean size) from canonical CCSD(T) on average, and at most 0.04 eV (3%), and bound every complex a little too weakly.", "charges_and_bond_orders": "Charges, Wiberg's bond orders (both in intrinsic atomic orbitals) and frontier levels are ωB97M-V's in SMD. Atoms are numbered by their lines in that point's own structure, and angles are in degrees.", "free_energies": "A free energy adds to each method's energy the zero-point and thermal terms of a rigid rotor and harmonic oscillator, with Grimme's free-rotor entropy for soft modes, at 1 mol/L. Each state is the lowest arrangement that was found for it, with no symmetry number or entropy of conformers, so values are for one bond. Changes of conformer and of hydrogen bonds, the moves of protons away from an intermediate's centre or within the reactants' and products' complexes, and a metal's uptake of water are all taken to be fast.", "barriers_and_rates": "The barrier is the largest rise in free energy along the path, from the separate reactants, their complex, or any intermediate that is reached before that rise's top. B3LYP-D4, with estimated thermal terms, judges which minima off the path are so reached. But where such a minimum seemed deep enough to raise the barrier, and its way in lay within about 30 kJ/mol of that top, ωB97M-V at 25 °C settles it for all methods. Every method's barrier is along the path that is lowest by ωB97M-V, which needn't be its own lowest. Rates are Eyring's, with no tunnelling or recrossing. The continuum is that of pure water at 25 °C at every temperature, which is a rough stand-in for a hot or concentrated bath, and its own entropy is counted in the energy. Bringing molecules together costs a gas's entropy here, so a barrier from the separate reactants probably grows too fast with temperature, by roughly 15 kJ/mol in 100 K, and these rates give no reliable activation energy."}, "known_errors": "These calculations missed their check against measurements, in every method. On 31 measured rates of molecules in water, ωB97M-V's barriers are 13 kJ/mol (17%) off on average, which is over a hundredfold in rate. It orders 49 of 53 clearly different pairs of molecules' rates rightly, but its differences are about as far off as the measured ones are large. Against 19 etch rates of Si, Ge and their compounds, each taken as one site's barrier, it's 27 kJ/mol (30%) off, and orders only 16 of 21 clear pairs rightly, so it doesn't predict selectivities. Its 22 activation energies are 30 kJ/mol (51%) too low on average. No molecule tested an oxidation, fluoride's attack on Si, or any bond of Si or Ge but Si–O, and nothing tested HfO₂, ZrO₂, a low-k film or any III–V compound but AlN. For Si–Si and Si–H bonds, ωB97M-V's barriers are 4 kJ/mol (5%) off on average against five etch rates of silicon, in baths with no oxidant. In our own tests, three new searches in place of the one, with an earlier and less thorough way of following them up, moved 102 barriers by 4 kJ/mol (6%) on average, 13 of them by over 10, and by at most 26. Converging and vibrating the structures again in a triple-zeta basis on every atom moved 21 smaller cases' barriers by 1.2 kJ/mol (1.4%) on average, and by at most 4. The forces leave out the grid's response. Adding it, on a finer grid, moved 34 structures' free energies by 0.3 kJ/mol on average (0.4% of a typical barrier), and by at most 3.", "separate_reactants": {"about": "The zero of every level is the cluster alone at 1 mol/L, and the etchant together with its waters at 13.8 mol/L, which is pure water's 55.3 shared among such clusters, each in the continuum.", "cluster": {"centre": "Si2", "centre's_charge": 1.25, "centre's_neighbours": [{"atoms": "Si2–H7", "group": "H, which leaves", "length_ang": 1.478, "bond_order": 0.89, "charge": -0.18}, {"atoms": "Si2–O1", "group": "OH", "length_ang": 1.656, "bond_order": 0.76, "charge": -0.91, "hydrogen_bonds_accepted": 0, "angle_from_the_leaving_atom": 104}, {"atoms": "Si2–Si3", "group": "SiH₃", "length_ang": 2.353, "bond_order": 0.93, "charge": 0.3, "angle_from_the_leaving_atom": 114}, {"atoms": "Si2–O4", "group": "O(Si)", "length_ang": 1.643, "bond_order": 0.72, "charge": -1.02, "hydrogen_bonds_accepted": 0, "angle_from_the_leaving_atom": 107}], "highest_filled_eV": -9.76, "lowest_empty_eV": 0.851}, "etchant_with_its_waters": {"molecules": "4 H₂O", "highest_filled_eV": -11.552}}, "mechanism": "associative: the centre takes a new group, and the bond breaks afterwards", "lowest_path_found": [{"point": "the reactants' complex", "molecules": "Si₃H₈O₂ + 4 H₂O", "free_energy_at_25_C_kJ_per_mol": {"ωB97M-V": 15.5, "PBE0-D3(BJ)": 10.5, "r²SCAN-D4": 10.7, "LC-ωPBE-D3(BJ)": 13.9, "CCSD(T)": 19.1, "ωB97M-V in C-PCM": 19.3}, "energy_without_thermal_terms_by_ωB97M-V_kJ_per_mol": -34.7, "centre": "Si2", "centre's_charge": 1.23, "centre's_neighbours": [{"atoms": "Si2–H6", "group": "H, which leaves", "length_ang": 1.481, "bond_order": 0.88, "charge": -0.18}, {"atoms": "Si2–O1", "group": "OH", "length_ang": 1.651, "bond_order": 0.77, "charge": -0.9, "hydrogen_bonds_accepted": 1, "angle_from_the_leaving_atom": 107}, {"atoms": "Si2–Si3", "group": "SiH₃", "length_ang": 2.354, "bond_order": 0.93, "charge": 0.3, "angle_from_the_leaving_atom": 114}, {"atoms": "Si2–O4", "group": "O(Si)", "length_ang": 1.643, "bond_order": 0.72, "charge": -1.01, "hydrogen_bonds_accepted": 0, "angle_from_the_leaving_atom": 106}]}, {"point": "saddle 1", "what": "Between the two ends of its descents, Si2–O7 forms, H20 moves from O7 to O8 and H23 moves from O8 to O9.", "unstable_mode_per_cm": "476i", "that_mode_mostly_changes": ["O8–H23", "O9–H23"], "free_energy_at_25_C_kJ_per_mol": {"ωB97M-V": 84.5, "PBE0-D3(BJ)": 79.2, "r²SCAN-D4": 70.9, "LC-ωPBE-D3(BJ)": 82.1, "CCSD(T)": 99.8, "ωB97M-V in C-PCM": 93.2}, "energy_without_thermal_terms_by_ωB97M-V_kJ_per_mol": 33.9, "centre": "Si2", "centre's_charge": 1.25, "centre's_neighbours": [{"atoms": "Si2–H6", "group": "H, which leaves", "length_ang": 1.487, "bond_order": 0.83, "charge": -0.23}, {"atoms": "Si2–O1", "group": "OH", "length_ang": 1.692, "bond_order": 0.69, "charge": -0.91, "hydrogen_bonds_accepted": 0, "angle_from_the_leaving_atom": 119}, {"atoms": "Si2–Si3", "group": "SiH₃", "length_ang": 2.365, "bond_order": 0.88, "charge": 0.25, "angle_from_the_leaving_atom": 124}, {"atoms": "Si2–O4", "group": "O(Si)", "length_ang": 1.82, "bond_order": 0.47, "charge": -1.02, "hydrogen_bonds_accepted": 1, "angle_from_the_leaving_atom": 88}, {"atoms": "Si2–O7", "group": "OH", "length_ang": 1.838, "bond_order": 0.49, "charge": -0.89, "hydrogen_bonds_accepted": 1, "angle_from_the_leaving_atom": 85}], "other_changing_bonds": [{"atoms": "O7–H20", "length_ang": 1.549, "bond_order": 0.19}, {"atoms": "O8–H20", "length_ang": 1.03, "bond_order": 0.65}, {"atoms": "O8–H23", "length_ang": 1.265, "bond_order": 0.37}, {"atoms": "O9–H23", "length_ang": 1.164, "bond_order": 0.47}]}, {"point": "intermediate 1", "what": "an adduct", "molecules": "Si₃H₉O₃⁻ + H₃O⁺ + 2 H₂O", "free_energy_at_25_C_kJ_per_mol": {"ωB97M-V": 81.4, "PBE0-D3(BJ)": 76.2, "r²SCAN-D4": 71.5, "LC-ωPBE-D3(BJ)": 81.3, "CCSD(T)": 92.8, "ωB97M-V in C-PCM": 90.5}, "energy_without_thermal_terms_by_ωB97M-V_kJ_per_mol": 25.1, "centre": "Si2", "centre's_charge": 1.24, "centre's_neighbours": [{"atoms": "Si2–H6", "group": "H, which leaves", "length_ang": 1.497, "bond_order": 0.83, "charge": -0.23}, {"atoms": "Si2–O1", "group": "OH", "length_ang": 1.73, "bond_order": 0.62, "charge": -0.85, "hydrogen_bonds_accepted": 1, "angle_from_the_leaving_atom": 116}, {"atoms": "Si2–Si3", "group": "SiH₃", "length_ang": 2.355, "bond_order": 0.89, "charge": 0.28, "angle_from_the_leaving_atom": 126}, {"atoms": "Si2–O4", "group": "O(Si)", "length_ang": 1.814, "bond_order": 0.49, "charge": -1.06, "hydrogen_bonds_accepted": 0, "angle_from_the_leaving_atom": 91}, {"atoms": "Si2–O9", "group": "OH", "length_ang": 1.799, "bond_order": 0.53, "charge": -0.9, "hydrogen_bonds_accepted": 1, "angle_from_the_leaving_atom": 91}]}, {"point": "saddle 2", "what": "Between the two ends of its descents, Si2–H6 breaks and H25 moves from O10 to H6.", "unstable_mode_per_cm": "954i", "that_mode_mostly_changes": ["H6–H25", "O10–H25"], "free_energy_at_25_C_kJ_per_mol": {"ωB97M-V": 93.6, "PBE0-D3(BJ)": 80.9, "r²SCAN-D4": 67.7, "LC-ωPBE-D3(BJ)": 94.0, "CCSD(T)": 103.4, "ωB97M-V in C-PCM": 96.5}, "energy_without_thermal_terms_by_ωB97M-V_kJ_per_mol": 47.9, "centre": "Si2", "centre's_charge": 1.4, "centre's_neighbours": [{"atoms": "Si2–H6", "group": "H, which leaves", "length_ang": 1.737, "bond_order": 0.38, "charge": -0.29}, {"atoms": "Si2–O1", "group": "OH", "length_ang": 1.69, "bond_order": 0.68, "charge": -0.88, "hydrogen_bonds_accepted": 1, "angle_from_the_leaving_atom": 85}, {"atoms": "Si2–Si3", "group": "SiH₃", "length_ang": 2.344, "bond_order": 0.88, "charge": 0.29, "angle_from_the_leaving_atom": 78}, {"atoms": "Si2–O4", "group": "O(Si)", "length_ang": 1.718, "bond_order": 0.59, "charge": -1.03, "hydrogen_bonds_accepted": 0, "angle_from_the_leaving_atom": 179}, {"atoms": "Si2–O9", "group": "OH", "length_ang": 1.691, "bond_order": 0.68, "charge": -0.88, "hydrogen_bonds_accepted": 1, "angle_from_the_leaving_atom": 85}], "other_changing_bonds": [{"atoms": "H6–H25", "length_ang": 1.04, "bond_order": 0.35}, {"atoms": "O10–H25", "length_ang": 1.19, "bond_order": 0.46}]}, {"point": "the products' complex", "molecules": "Si₃H₈O₃ + H₂ + 3 H₂O", "free_energy_at_25_C_kJ_per_mol": {"ωB97M-V": -74.3, "PBE0-D3(BJ)": -68.6, "r²SCAN-D4": -79.5, "LC-ωPBE-D3(BJ)": -72.7, "CCSD(T)": -71.6, "ωB97M-V in C-PCM": -77.7}, "energy_without_thermal_terms_by_ωB97M-V_kJ_per_mol": -97.2, "centre": "Si2", "centre's_charge": 1.53, "centre's_neighbours": [{"atoms": "Si2–H6", "group": "H₂, which leaves", "length_ang": 3.835, "bond_order": 0, "charge": 0.0}, {"atoms": "Si2–O1", "group": "OH", "length_ang": 1.665, "bond_order": 0.69, "charge": -0.88, "hydrogen_bonds_accepted": 1}, {"atoms": "Si2–Si3", "group": "SiH₃", "length_ang": 2.338, "bond_order": 0.91, "charge": 0.32}, {"atoms": "Si2–O4", "group": "O(Si)", "length_ang": 1.631, "bond_order": 0.73, "charge": -1.01, "hydrogen_bonds_accepted": 0}, {"atoms": "Si2–O9", "group": "OH", "length_ang": 1.629, "bond_order": 0.81, "charge": -0.93, "hydrogen_bonds_accepted": 0}]}], "barrier": {"at_25_C_kJ_per_mol": {"ωB97M-V": 93.6, "PBE0-D3(BJ)": 80.9, "r²SCAN-D4": 71.5, "LC-ωPBE-D3(BJ)": 94.0, "CCSD(T)": 103.4, "ωB97M-V in C-PCM": 96.5}, "range_over_the_methods_kJ_per_mol": 31.9, "that_range_as_percent_of_ωB97M-V's_barrier": 34, "by_ωB97M-V_it_runs": "from the separate reactants to saddle 2", "its_parts_by_ωB97M-V_kJ_per_mol": {"energy_in_a_vacuum": 35.5, "the_continuum": 12.4, "zero_point_energy": -2.1, "thermal_enthalpy": -4.0, "minus_T_times_entropy": 51.8}, "the_same_rise_by_the_structures'_B3LYP-D4_kJ_per_mol": 99.6}, "rates": [{"celsius": 25, "barrier_by_ωB97M-V_kJ_per_mol": 93.6, "log10_of_the_rate_per_second_in_pure_water": {"ωB97M-V": -3.6, "PBE0-D3(BJ)": -1.4, "r²SCAN-D4": 0.3, "LC-ωPBE-D3(BJ)": -3.7, "CCSD(T)": -5.3, "ωB97M-V in C-PCM": -4.1}}, {"celsius": 80, "barrier_by_ωB97M-V_kJ_per_mol": 103.4, "log10_of_the_rate_per_second_in_pure_water": {"ωB97M-V": -2.4, "PBE0-D3(BJ)": -0.5, "r²SCAN-D4": 0.8, "LC-ωPBE-D3(BJ)": -2.5, "CCSD(T)": -3.9, "ωB97M-V in C-PCM": -2.9}}, {"celsius": 160, "barrier_by_ωB97M-V_kJ_per_mol": 117.7, "log10_of_the_rate_per_second_in_pure_water": {"ωB97M-V": -1.2, "PBE0-D3(BJ)": 0.3, "r²SCAN-D4": 1.3, "LC-ωPBE-D3(BJ)": -1.3, "CCSD(T)": -2.4, "ωB97M-V in C-PCM": -1.6}}], "another_path": {"mechanism": "associative: the centre takes a new group, and the bond breaks afterwards", "points": ["the reactants' complex", "saddle 1", "intermediate 1", {"point": "saddle 3", "what": "Between the two ends of its descents, H18 moves from O7 to O10 and H21 moves from O8 to O7.", "unstable_mode_per_cm": "516i", "that_mode_mostly_changes": ["O7–H18", "O10–H18"], "free_energy_at_25_C_kJ_per_mol": {"ωB97M-V": 91.6, "PBE0-D3(BJ)": 85.1, "r²SCAN-D4": 76.6, "LC-ωPBE-D3(BJ)": 91.3, "CCSD(T)": 102.2, "ωB97M-V in C-PCM": 97.6}, "energy_without_thermal_terms_by_ωB97M-V_kJ_per_mol": 38.3, "centre": "Si2", "centre's_charge": 1.25, "centre's_neighbours": [{"atoms": "Si2–H6", "group": "H, which leaves", "length_ang": 1.551, "bond_order": 0.74, "charge": -0.3}, {"atoms": "Si2–O1", "group": "OH", "length_ang": 1.71, "bond_order": 0.66, "charge": -0.88, "hydrogen_bonds_accepted": 1, "angle_from_the_leaving_atom": 91}, {"atoms": "Si2–Si3", "group": "SiH₃", "length_ang": 2.369, "bond_order": 0.88, "charge": 0.27, "angle_from_the_leaving_atom": 88}, {"atoms": "Si2–O4", "group": "O(Si)", "length_ang": 1.767, "bond_order": 0.51, "charge": -1.02, "hydrogen_bonds_accepted": 1, "angle_from_the_leaving_atom": 173}, {"atoms": "Si2–O10", "group": "OH₂", "length_ang": 1.77, "bond_order": 0.55, "charge": -0.75, "hydrogen_bonds_accepted": 0, "angle_from_the_leaving_atom": 86}], "other_changing_bonds": [{"atoms": "O7–H18", "length_ang": 1.223, "bond_order": 0.4}, {"atoms": "O8–H21", "length_ang": 1.587, "bond_order": 0.17}, {"atoms": "O10–H18", "length_ang": 1.19, "bond_order": 0.43}]}, {"point": "intermediate 2", "what": "an adduct", "molecules": "Si₃H₁₀O₃ + 3 H₂O", "free_energy_at_25_C_kJ_per_mol": {"ωB97M-V": 55.2, "PBE0-D3(BJ)": 57.1, "r²SCAN-D4": 51.8, "LC-ωPBE-D3(BJ)": 58.7, "CCSD(T)": 61.0, "ωB97M-V in C-PCM": 56.2}, "energy_without_thermal_terms_by_ωB97M-V_kJ_per_mol": 6.1, "centre": "Si2", "centre's_charge": 1.22, "centre's_neighbours": [{"atoms": "Si2–H6", "group": "H, which leaves", "length_ang": 1.535, "bond_order": 0.77, "charge": -0.28}, {"atoms": "Si2–O1", "group": "OH", "length_ang": 1.692, "bond_order": 0.69, "charge": -0.87, "hydrogen_bonds_accepted": 1, "angle_from_the_leaving_atom": 95}, {"atoms": "Si2–Si3", "group": "SiH₃", "length_ang": 2.352, "bond_order": 0.92, "charge": 0.31, "angle_from_the_leaving_atom": 93}, {"atoms": "Si2–O4", "group": "O(Si)", "length_ang": 1.676, "bond_order": 0.68, "charge": -1.02, "hydrogen_bonds_accepted": 0, "angle_from_the_leaving_atom": 96}, {"atoms": "Si2–O9", "group": "OH₂", "length_ang": 2.044, "bond_order": 0.3, "charge": -0.73, "hydrogen_bonds_accepted": 0, "angle_from_the_leaving_atom": 178}]}, {"point": "saddle 4", "what": "Between the two ends of its descents, Si2–H6 breaks, H18 moves from O8 to O7, H19 moves from O7 to H6 and H20 moves from O9 to O8.", "unstable_mode_per_cm": "735i", "that_mode_mostly_changes": ["H6–H19", "O7–H19"], "free_energy_at_25_C_kJ_per_mol": {"ωB97M-V": 97.0, "PBE0-D3(BJ)": 87.4, "r²SCAN-D4": 74.1, "LC-ωPBE-D3(BJ)": 96.6, "CCSD(T)": 107.7, "ωB97M-V in C-PCM": 107.4}, "energy_without_thermal_terms_by_ωB97M-V_kJ_per_mol": 60.3, "centre": "Si2", "centre's_charge": 1.38, "centre's_neighbours": [{"atoms": "Si2–H6", "group": "H, which leaves", "length_ang": 1.719, "bond_order": 0.42, "charge": -0.3}, {"atoms": "Si2–O1", "group": "OH", "length_ang": 1.68, "bond_order": 0.7, "charge": -0.9, "hydrogen_bonds_accepted": 0, "angle_from_the_leaving_atom": 86}, {"atoms": "Si2–Si3", "group": "SiH₃", "length_ang": 2.341, "bond_order": 0.89, "charge": 0.29, "angle_from_the_leaving_atom": 82}, {"atoms": "Si2–O4", "group": "O(Si)", "length_ang": 1.74, "bond_order": 0.55, "charge": -1.02, "hydrogen_bonds_accepted": 1, "angle_from_the_leaving_atom": 179}, {"atoms": "Si2–O9", "group": "OH", "length_ang": 1.694, "bond_order": 0.67, "charge": -0.87, "hydrogen_bonds_accepted": 1, "angle_from_the_leaving_atom": 86}], "other_changing_bonds": [{"atoms": "H6–H19", "length_ang": 1.078, "bond_order": 0.31}, {"atoms": "O7–H18", "length_ang": 1.035, "bond_order": 0.64}, {"atoms": "O7–H19", "length_ang": 1.148, "bond_order": 0.5}, {"atoms": "O8–H18", "length_ang": 1.524, "bond_order": 0.19}]}, "the products' complex"], "barrier_at_25_C_kJ_per_mol": {"ωB97M-V": 97.0, "PBE0-D3(BJ)": 87.4, "r²SCAN-D4": 76.6, "LC-ωPBE-D3(BJ)": 96.6, "CCSD(T)": 107.7, "ωB97M-V in C-PCM": 107.4}}, "net_reaction": {"about": "That bond's reaction with the neutral reagent, between separate molecules in the continuum with no explicit water, each at 1 mol/L but for water, which is pure. Against eight measured equilibria, ωB97M-V's net reactions are 28 kJ/mol (109%) too favourable for the four in which HF replaces a borate's OH, and 6 (47%) off on average for the rest.", "smiles": "O + O[SiH]([SiH3])O[SiH3] >> O[Si](O)([SiH3])O[SiH3] + [H][H]", "free_energy_at_25_C_kJ_per_mol": {"ωB97M-V": -92.2, "PBE0-D3(BJ)": -83.9, "r²SCAN-D4": -97.3, "LC-ωPBE-D3(BJ)": -87.3, "CCSD(T)": -90.9, "ωB97M-V in C-PCM": -100.3}, "energy_without_thermal_terms_by_ωB97M-V_kJ_per_mol": -78.6}, "starts_in_the_search": 9275, "series": ["Si(SiH₃)(OH)R–H, in which what changes is the group R on the centre", "Si(OSiH₃)(SiH₃)(OH)–H with each etchant"], "structures_ang": {"the separate cluster": ["O -1.213 -0.169 -2.061", "Si 0.010 -0.649 -1.052", "Si -0.849 -1.647 0.899", "O 0.959 0.625 -0.632", "Si 1.264 1.883 0.386", "H -1.956 0.335 -1.693", "H 0.828 -1.554 -1.887", "H -1.585 -2.894 0.562", "H -1.786 -0.712 1.577", "H 0.251 -1.982 1.843", "H 0.711 3.131 -0.191", "H 2.731 2.011 0.545", "H 0.635 1.622 1.704"], "the reactants' complex": ["O 1.087 -0.228 1.602", "Si -0.433 -0.847 1.776", "Si -2.021 0.873 2.026", "O -0.824 -1.765 0.470", "Si -1.427 -1.955 -1.048", "H -0.382 -1.777 2.927", "O 2.557 -1.376 -0.457", "O 1.499 -0.017 -2.586", "O -0.093 1.929 -1.541", "O 1.266 2.263 0.771", "H 1.175 0.733 1.320", "H -3.331 0.298 2.436", "H -2.210 1.589 0.736", "H -1.591 1.853 3.057", "H -0.367 -2.493 -1.931", "H -1.905 -0.652 -1.573", "H -2.558 -2.911 -0.994", "H 3.496 -1.176 -0.327", "H 2.101 -0.996 0.329", "H 1.892 -0.537 -1.839", "H 1.055 -0.672 -3.144", "H -0.959 1.546 -1.332", "H 0.426 1.188 -1.949", "H 0.814 2.906 1.338", "H 0.734 2.225 -0.069"], "saddle 1": ["O -1.074 -0.868 2.389", "Si -0.623 -0.166 0.917", "Si -0.606 -1.590 -0.972", "O 1.119 -0.621 1.184", "Si 1.894 -1.698 2.135", "H -0.198 1.258 0.898", "O -2.300 0.494 0.554", "O -1.833 2.186 -1.331", "O 0.447 2.037 -2.149", "O 2.278 1.013 -0.623", "H -2.012 -0.758 2.598", "H -0.078 -2.945 -0.627", "H 0.292 -1.071 -2.046", "H -1.934 -1.811 -1.622", "H 1.288 -3.055 2.066", "H 1.912 -1.282 3.564", "H 3.305 -1.801 1.675", "H -2.978 -0.158 0.318", "H 1.132 1.629 -1.506", "H -2.080 1.505 -0.599", "H 0.453 1.482 -2.948", "H -2.437 2.027 -2.075", "H -0.640 2.072 -1.736", "H 2.746 1.716 -0.146", "H 1.928 0.403 0.083"], "intermediate 1": ["O 1.492 0.522 -0.359", "Si 0.740 -0.099 1.069", "Si -1.552 -0.627 0.961", "O 0.227 1.586 1.500", "Si 0.393 2.433 2.880", "H 1.600 -0.175 2.292", "O 0.698 -0.438 -2.585", "O 0.431 -2.792 -1.689", "O 1.199 -1.776 0.607", "O -1.649 0.596 -3.009", "H 1.437 1.490 -0.384", "H -2.218 -0.383 2.276", "H -1.916 -2.019 0.560", "H -2.240 0.278 -0.011", "H 1.823 2.639 3.247", "H -0.237 3.770 2.716", "H -0.261 1.759 4.038", "H 1.053 -0.011 -1.713", "H -0.211 -0.019 -2.768", "H -0.491 -3.085 -1.620", "H 0.692 -2.489 -0.761", "H 2.147 -1.959 0.697", "H 0.535 -1.432 -2.330", "H -1.619 1.455 -3.461", "H -2.072 0.777 -2.153"], "saddle 2": ["O 1.145 -0.929 0.532", "Si 0.092 0.390 0.439", "Si 0.959 2.528 0.027", "O -0.211 0.459 2.129", "Si -0.328 1.435 3.429", "H 0.414 0.324 -1.266", "O 1.445 -2.988 -1.228", "O -2.382 -1.584 -2.002", "O -1.503 0.050 -0.005", "O 0.118 -1.311 -2.754", "H 1.315 -1.200 1.448", "H 2.324 2.385 -0.552", "H 0.115 3.197 -1.003", "H 1.064 3.459 1.191", "H -1.185 2.617 3.146", "H -0.934 0.668 4.548", "H 1.008 1.924 3.861", "H 1.425 -2.286 -0.529", "H 0.631 -2.059 -2.314", "H -3.036 -1.125 -2.551", "H -2.176 -0.962 -1.259", "H -2.108 0.051 0.754", "H 2.381 -3.103 -1.453", "H -0.860 -1.515 -2.612", "H 0.284 -0.426 -1.975"], "the products' complex": ["O -0.938 -1.969 0.234", "Si -0.341 -0.689 1.117", "Si -1.247 -0.650 3.272", "O -0.850 0.591 0.246", "Si -0.628 1.972 -0.617", "H 0.706 2.760 2.426", "O 1.090 -0.374 -3.105", "O 2.740 -0.390 -0.947", "O 1.283 -0.750 1.239", "O -1.275 -1.603 -2.491", "H -0.703 -2.871 0.502", "H -0.723 0.508 4.042", "H -0.909 -1.899 4.004", "H -2.728 -0.536 3.195", "H 0.817 2.238 -0.805", "H -1.251 3.102 0.112", "H -1.282 1.817 -1.938", "H 0.897 0.515 -3.441", "H 0.206 -0.774 -2.904", "H 2.137 -0.347 -1.736", "H 3.165 0.481 -0.907", "H 1.242 2.267 2.206", "H 1.846 -0.623 0.418", "H -1.212 -1.757 -1.521", "H -2.041 -1.020 -2.602"], "saddle 3": ["O 0.159 1.901 0.008", "Si 0.971 0.489 -0.510", "Si 1.608 0.149 -2.766", "O -0.571 -0.373 -0.562", "Si -1.771 -0.332 -1.684", "H 2.349 1.166 -0.290", "O 0.309 -2.192 2.154", "O -1.795 -0.724 1.915", "O -1.165 1.901 2.460", "O 1.505 -0.719 0.668", "H 0.775 2.637 0.142", "H 2.922 -0.562 -2.748", "H 0.724 -0.616 -3.696", "H 1.870 1.472 -3.408", "H -3.071 -0.164 -0.988", "H -1.589 0.799 -2.632", "H -1.812 -1.597 -2.460", "H 0.917 -1.488 1.360", "H 0.132 -3.061 1.757", "H -1.465 -0.591 0.995", "H -0.584 -1.707 2.212", "H -1.636 0.164 2.316", "H -0.693 1.930 1.594", "H 2.384 -0.541 1.040", "H -0.476 2.059 3.124"], "intermediate 2": ["O 2.038 -0.253 0.045", "Si 0.701 0.567 0.677", "Si 0.465 2.893 0.416", "O -0.625 -0.357 1.119", "Si -1.110 -0.963 2.572", "H 1.283 0.700 2.090", "O -2.387 1.602 -1.287", "O 2.106 -2.722 -1.185", "O 0.000 0.354 -1.232", "O -0.416 -2.171 -2.031", "H 2.732 -0.366 0.712", "H 1.782 3.517 0.737", "H 0.031 3.423 -0.906", "H -0.499 3.389 1.441", "H -1.447 0.128 3.520", "H -2.318 -1.786 2.326", "H -0.051 -1.810 3.174", "H -2.446 2.318 -1.939", "H -0.883 0.803 -1.320", "H 2.143 -1.822 -0.779", "H 2.760 -2.706 -1.899", "H -0.165 -0.592 -1.518", "H -3.119 1.005 -1.510", "H 0.473 -2.525 -1.772", "H -1.047 -2.624 -1.451"], "saddle 4": ["O -1.469 -0.958 -1.509", "Si -0.500 -0.204 -0.362", "Si -1.089 1.873 0.544", "O -1.078 -1.216 0.930", "Si -2.270 -2.338 1.063", "H 0.060 0.779 -1.656", "O 1.858 1.849 -2.411", "O 3.361 0.662 -0.745", "O 1.107 -0.717 -0.212", "O 0.222 -0.523 3.288", "H -1.377 -0.617 -2.410", "H -1.959 2.594 -0.430", "H -1.798 1.872 1.857", "H 0.142 2.702 0.704", "H -3.593 -1.779 0.686", "H -2.002 -3.533 0.224", "H -2.324 -2.762 2.485", "H 2.590 1.420 -1.819", "H 0.913 1.302 -2.057", "H 2.601 0.077 -0.482", "H -0.272 -0.780 2.477", "H 4.033 0.071 -1.120", "H 1.225 -1.370 0.496", "H 2.022 1.569 -3.329", "H -0.400 0.027 3.786"]}, "run_times": ["search by a learned potential (OrbMol-v2) plus a model of solvation (25 atoms): 714 s on 32 vCPUs (AMD EPYC).", "convergence of saddles, with the descents to their ends, by B3LYP-D4 in C-PCM water, in PySCF, 5 runs (25 atoms): 584 to 1,593 s each on 8 vCPUs (AMD EPYC, Intel Xeon).", "relaxation of the lowest candidates by B3LYP-D4 in C-PCM water, in PySCF, 4 runs (25 atoms): 292 to 1,109 s each on 8 vCPUs (Intel Xeon).", "vibrations by B3LYP-D4 in C-PCM water, in PySCF, 9 runs (14 to 25 atoms): 86 to 867 s each on 16 vCPUs (AMD EPYC, Intel Xeon).", "search by a learned potential (OrbMol-v2) plus a model of solvation, 3 runs (12 to 14 atoms): 121 to 287 s each on 16 vCPUs (AMD EPYC).", "relaxation of the lowest candidates by B3LYP-D4 in C-PCM water, in PySCF, 5 runs (2 to 14 atoms): 12 to 145 s each on 4 vCPUs (AMD EPYC).", "vibrations by B3LYP-D4 in C-PCM water, in PySCF, 4 runs (2 to 13 atoms): 4 to 256 s each on 4 vCPUs (AMD EPYC, Intel Xeon).", "search by a learned potential (OrbMol-v2) plus a model of solvation, 2 runs (2 to 3 atoms): 10 to 13 s each on 4 vCPUs (AMD EPYC).", "def2-TZVPD single points in PySCF, in four functionals in SMD water, and in ωB97M-V also in C-PCM and a vacuum, 13 runs (2 to 25 atoms): 5 to 702 s each on 4 vCPUs (AMD EPYC, Intel Xeon)."]}